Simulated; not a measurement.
{"formula": "MgTiIrCu", "space_group": "F-43m", "property": "optical response and colour of a metal", "method": {"name": "r²SCAN", "program": "dft", "known_error": "In our tests on 21 metals, its reflectance near 633 nm missed the measured one by 4 percentage points in the median, but by 19 to 28 in copper, TiN and AuAl₂, and in an earlier test by 38 in VN."}, "notes": ["The spectrum is that of independent particles, without local fields or spin–orbit coupling. The free electrons' damping isn't calculated, but taken as 0.1 eV. The transitions between bands are smeared by 0.1 eV, and their lifetimes, which would smooth peaks and dips, are left out.", "A reflectance is a flat surface's at normal incidence, and the colour is that of its mirror reflection in daylight. They and ε are means over polarisations. The film is free-standing and has that mean ε, and the sunlight is AM1.5G. The sphere is far smaller than the wavelength, and a value for a range is a mean over photon energy. The dip is the lowest clear local minimum from 390 to 750 nm, and its place is only rough.", "r²SCAN puts the filled d bands of Cu too high, so any transitions from them begin too low, in a true metal by some tenths of an eV.", "The lowest plasmon is taken as the first energy at which ε₁ rises through zero with an ε₂ under 2, or under 5 if that zero is sharp. The strongest peak of energy loss can lie far higher. Over 8 eV ε₁ often grazes zero, so the plasmon can be many eV wide, and another zero could have counted. Its energy hasn't been tested against measurement."], "structure": {"cell": {"a": 6.153}, "sites": [["Mg", "4a", 0, 0, 0], ["Ti", "4b", 0.5, 0.5, 0.5], ["Ir", "4c", 0.25, 0.25, 0.25], ["Cu", "4d", 0.75, 0.75, 0.75]], "relaxed_in": "r²SCAN", "starting_structure": "a calculated one from the Alexandria database"}, "values": {"unscreened_plasma_energy_of_free_electrons_eV": 4.53, "lowest_plasmon_eV": 14.2, "interband_onset_eV": null, "reflectance_percent": {"450 nm": 42, "550 nm": 49, "633 nm": 53, "650 nm": 52}, "permittivity_at_633_nm": {"ε1": 2.3, "ε2": 21}, "dip_in_reflectance": {"wavelength_nm": 440, "reflectance_percent": 42}, "interband_ε2": {"0.5 eV": 40, "0.75 eV": 38, "1 eV": 34, "1.25 eV": 21, "1.5 eV": 15, "2 eV": 20, "3 eV": 18, "5 eV": 9.6}, "colour_CIELAB": {"L*": 76, "a*": 0, "b*": 6, "C*": 6}, "sunlight_absorbed_by_an_opaque_piece_percent": 45, "daylight_through_a_10_nm_film_percent": 25, "absorption_of_a_small_sphere_in_water_um2_per_um3": {"400 to 700 nm": 14, "700 to 1350 nm": 6.3}, "mean_interband_ε2_from_800_to_2500_nm": 30}, "ground_state": {"method": "r²SCAN", "program": "dft", "energy_above_hull_meV_per_atom": 70, "magnetic_order": "none"}, "notes_on_the_results": {"notes": ["The mean ε₁ first rises through zero at 1.43 eV, but with an ε₂ of 14 that is too damped to count as a plasmon. The lowest zero that is sharp, or has little loss, is the plasmon at 14.20 eV.", "Up to 8 eV, the mean ε₂ of the transitions between bands has local peaks of 21 at 1.9 eV, 20 at 3.1 eV, 17 at 4.2 eV and 9.8 at 5.7 eV. It is already over 1 at 0.3 eV, the lowest energy that is looked at, so no onset is given. A clear window, in which it stays under 1 just above the plasmon, is looked for only where the plasmon lies under 5 eV.", "Between 0.5 and 5 eV, a small sphere of it in water absorbs with its most prominent peak at 3.52 eV, where its cross-section for each volume is 30 μm² per μm³ and ε is 0.00 + 11i. By 5 eV that cross-section has risen further, to 56. The sphere's plasmon needs ε₁ near −3.5 and a small ε₂."]}, "run_times": {"this_property": ["r²SCAN single point with independent-particle optics (4 atoms, 1,024 k-points, 59 bands, k·p interpolation between the k-points): 37 s on 4 vCPUs (Intel Xeon)."]}}